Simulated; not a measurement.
{"formula": "AgScTe2", "space_group": "P-3m1", "property": "spin–orbit splittings at the band edges", "method": {"name": "r²SCAN with spin–orbit coupling", "program": "our DFT code", "known_error": "In our tests on 11 semiconductors with no atom heavier than tellurium, r²SCAN's split-off energies were typically 5% under the measured ones (in Carrier and Wei, arXiv:cond-mat/0403409), while its gaps are usually too narrow, and its spin splittings have had only one test against measurement (Sakano et al., arXiv:1205.3005)."}, "notes": ["The bands, and so the gap, were made self-consistent with spin–orbit coupling, with no atom moved.", "The crystal has an inversion, which with time reversal keeps every level twofold, so no band's spins are split.", "The remaining notes are on the crystal's structure and ground state.", "r²SCAN+rVV10 puts Cu's and Ag's filled d levels too high, so such a compound's gap is typically 0.6 to 1.1 eV too narrow, and can close.", "With spin–orbit coupling a gap in r²SCAN+rVV10 is usually too narrow, so it needn't be nearer the real one than the gap without."], "values": {"r²SCAN_gap_without_the_coupling_eV": 0.41, "r²SCAN_gap_with_the_coupling_eV": 0.15, "valence_top_at": "A", "conduction_bottom_at": "L", "valence_spin_splitting_meV": 0, "valence_spin_splitting_coefficient_α_eV_Å": 0, "conduction_spin_splitting_meV": 0, "conduction_spin_splitting_coefficient_α_eV_Å": 0}, "structure": {"cell": {"a": 4.185, "c": 6.857}, "sites": [["Ag", "1a", 0, 0, 0], ["Sc", "1b", 0, 0, 0.5], ["Te", "2d", "1/3", "2/3", 0.2563]], "relaxed_in": "r²SCAN+rVV10", "starting_structure": "a calculated one from the Alexandria database"}, "ground_state": {"method": "r²SCAN+rVV10", "program": "our DFT code", "energy_above_hull_meV_per_atom": 4, "magnetic_order": "none"}, "repeats": [{"of": "a study of the band edges with spin–orbit coupling", "report": ["VASP calculated the crystal again in r²SCAN with spin–orbit coupling, self-consistently and with no atom moved. VASP's levels were taken at the k-points of our DFT code's edges. The bands without the coupling are our DFT code's.", "Band gap with the coupling: 0.15 eV, indirect, from A to L.", "Without the coupling, neither edge is a threefold level that lies clear of the other bands, so no split-off energy is given.", "The crystal has an inversion, which with time reversal keeps every level twofold, so no band's spins are split."]}], "notes_on_the_results": {"notes": ["Without the coupling, neither edge is a threefold level that lies clear of the other bands, so no split-off energy is given."]}, "run_times": {"this_property": ["Our DFT code, r²SCAN single point, 2 runs (4 atoms): 6 s (144 k-points) and 7 s (450 k-points) on 4 vCPUs (AMD EPYC).", "Our DFT code, r²SCAN single point with band energies, 3 runs (4 atoms, 288 k-points): from 6 s (bands at 15 k-points) to 11 s (bands at 174 k-points) on 4 vCPUs (AMD EPYC), summing to 24 s.", "Our DFT code, r²SCAN+SOC single point with band energies (4 atoms, 196 k-points, with a search for the band edges over many further k-points): 7 s on 16 vCPUs (AMD EPYC).", "Together these used 4.3 vCPU-minutes."]}}